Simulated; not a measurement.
{"material": "ScPd on 3C-SiC(110)", "family": "contacts to silicon carbide", "design": {"semiconductor": "3C-SiC", "face": "(110)", "contact": "ScPd"}, "name": "ScPd on 3C-SiC(110)", "semiconductor": "3C-SiC", "semiconductor_face": "(110)", "contact": "ScPd", "contact_structure": "relaxed from COD 1523179", "contact_space_group": "Pm-3m", "spin": "none, so any magnetic order is left out", "terminating_element": null, "segregated_element": null, "method": "Periodic cells of alternating semiconductor and contact, each with two interfaces and its own orientation of the contact, which takes the strain. The learned potential PET-MAD chose each cell's endings and arrangement. Our DFT code then relaxed all but the semiconductor's middle in r²SCAN (PAW, 480 eV). A barrier joins r²SCAN's Fermi level to the bulk's HSE06 band edges through the electrostatic potential in that middle, with spin–orbit coupling in the valence edge. It and the interface energy are means of the cell's two interfaces. The interface energy is against the bulk semiconductor and the strained contact, whose strain energy is the learned potential's, at the chemical potentials given, which are in the middle of any range that is left free, and against the pure element for any added atoms. That with no reservoir has each cell at the potentials that favour it least, of those that the two crystals allow. A relaxation has settled once its forces are under 0.12 eV/Å and the next step promises under 0.03 eV, or once they are under 0.35 eV/Å and two steps have gained under 0.03 eV.", "check_against_measurements": {"summary": "This method failed its comparison with measurements on such contacts. Against 8 published barriers of cleanly laid or reacted contacts on bare 6H-SiC, it was 0.39 eV off (root mean square), and 0.18 eV too high on average. Seven more, on oxygen-covered 3C-SiC, were 0.71 eV too low. Over all 15, the difference between two contacts was 0.51 eV off, which is worse than the 0.41 eV of predicting none, and had the right sign in only 12 of 23 pairs that differ by 0.2 eV or more. Most compounds, and interface energies, are unchecked. The calculated gaps are 0.11 to 0.14 eV under the measured ones in Hara's thesis (Kyoto University). So these values are this method's, and aren't known to be a real contact's.", "properties": {}}, "notes": ["every interface is clean and at 0 K; the search lets the outer 3 to 4 Å of each crystal mix, which for a reactive metal can take up most or all of the contact, as that may be only 11 Å thick", "the search is short and can miss the lowest arrangement, and the barriers have no image lowering or band bending", "the k-mesh is shifted to leave out the zone's centre, so states at a band's very edge aren't sampled; a negative barrier means that the Fermi level lies in the band, and its size is rough", "VASP supplied the band edges' small steps from the k-mesh to the true extrema, and the spin–orbit shift"], "electron_barrier_eV": 1.13, "hole_barrier_eV": 1.09, "hse06_band_gap_eV": 2.22, "interface_energy_J_per_m2": 1.31, "interface_energy_with_no_reservoir_J_per_m2": 1.66, "values_are": "means over the cells", "cells_without_a_result": 0, "barrier_standard_error_eV": 0.21, "barrier_standard_error_is": "from these cells' scatter", "chemical_potentials_against_the_elements_eV": {"Si": -0.36, "C": -0.36, "Sc": -0.93, "Pd": -0.93}, "cells": [{"contact_face": "(100)", "contact_strains_percent": [4.5, -1.5], "area_angstrom2": 67.0, "formula": "C61Pd24Sc30Si60", "electron_barrier_eV": 0.92, "hole_barrier_eV": 1.3, "interface_energy_J_per_m2": 1.64, "k_mesh": [4, 4, 1], "largest_force_eV_per_angstrom": 0.103, "relaxation_settled": true, "thickest_mixed_layer_angstrom": 0.0, "contact_atoms": 54, "contact_atoms_over_3.6_angstrom_from_the_semiconductors": 40, "structure_from_the_learned_potential": {"lattice_angstrom": [[-6.157, 4.354, 0.0], [-3.079, -8.707, 0.0], [2.669, -0.53, 34.063]], "species": ["Sc", "Sc", "Sc", "Sc", "Sc", "Sc", "Pd", "Pd", "Pd", "Pd", "Pd", "Pd", "Sc", "Sc", "Sc", "Sc", "Sc", "C", "Sc", "C", "C", "Si", "C", "Si", "Si", "C", "Si", "C", "Si", "Si", "Si", "C", "Si", "C", "C", "Si", "Si", "C", "C", "Si", "C", "Si", "C", "Si", "C", "Si", "C", "Si", "C", "Si", "C", "Si", "C", "Si", "C", "Si", "C", "Si", "C", "Si", "C", "Si", "C", "Si", "C", "Si", "C", "Si", "C", "Si", "C", "Si", "C", "Si", "C", "Si", "C", "Si", "C", "Si", "C", "Si", "C", "Si", "C", "Si", "C", "Si", "C", "Si", "C", "Si", "C", "Si", "C", "Si", "C", "Si", "C", "Si", "C", "Si", "C", "Si", "C", "Si", "C", "Si", "C", "Si", "C", "Si", "C", "Si", "C", "Si", "C", "Si", "C", "C", "C", "Si", "Si", "C", "Si", "C", "Si", "C", "Si", "Si", "C", "C", "Si", "Si", "C", "Si", "Si", "C", "C", "Sc", "Sc", "Sc", "Sc", "Sc", "Sc", "Pd", "Pd", "Pd", "Pd", "Pd", "Pd", "Sc", "Sc", "Sc", "Sc", "Sc", "Sc", "Pd", "Pd", "Pd", "Pd", "Pd", "Pd", "Sc", "Sc", "Sc", "Sc", "Sc", "Sc", "Pd", "Pd", "Pd", "Pd", "Pd", "Pd"], "cartesian_positions_angstrom": [[-3.519, -0.61, -13.917], [-6.652, -2.108, -13.893], [-5.119, 2.306, -13.865], [-3.616, -7.81, -13.806], [-5.114, -4.965, -13.761], [-1.946, -3.514, -13.638], [-5.664, 0.001, -12.457], [-4.263, -2.797, -12.38], [-2.754, -5.78, -12.312], [-1.356, -1.081, -12.312], [-2.954, 1.596, -12.302], [-7.562, -4.296, -12.269], [-6.377, -1.912, -10.654], [-5.927, 2.036, -10.63], [-3.433, -0.576, -10.486], [-5.561, -5.014, -10.424], [-3.169, -7.833, -10.292], [-4.504, -2.987, -10.19], [-2.564, -4.051, -10.179], [-6.11, 3.326, -8.593], [-6.178, -1.087, -8.548], [-4.602, -2.161, -8.49], [-3.118, -5.464, -8.494], [-1.534, -2.051, -8.468], [-4.543, 2.226, -8.41], [-3.097, -1.047, -8.415], [-7.727, -2.158, -8.394], [-6.125, -5.429, -8.38], [-4.646, -6.517, -8.334], [-6.165, -0.0, -7.01], [-6.139, 4.327, -6.976], [-1.542, -3.262, -6.968], [-3.089, -4.353, -6.958], [-4.619, -3.258, -6.94], [-4.624, 1.082, -6.917], [-3.088, -0.007, -6.918], [-6.148, -4.341, -6.92], [-7.697, -3.281, -6.894], [-1.533, 1.04, -6.88], [-4.619, -2.169, -5.393], [-6.154, -5.441, -5.378], [-4.619, 2.176, -5.384], [-6.159, -1.076, -5.415], [-1.541, -2.182, -5.401], [-3.078, -5.433, -5.396], [-4.613, -6.528, -5.374], [-3.08, -1.091, -5.375], [-7.695, -2.167, -5.381], [-6.156, 3.258, -5.406], [-3.079, 0.0, -3.848], [-4.618, -3.265, -3.848], [-6.157, -4.354, -3.848], [-4.618, 1.088, -3.848], [0.0, 0.0, -3.848], [-1.539, -3.265, -3.848], [-3.079, -4.354, -3.848], [-1.539, 1.088, -3.848], [-6.157, 0.0, -3.848], [-7.696, -3.265, -3.848], [-4.618, -6.531, -2.309], [-3.079, -1.088, -2.309], [-4.618, -2.177, -2.309], [-6.157, -5.442, -2.309], [-7.696, -2.177, -2.309], [-6.157, 3.265, -2.309], [-1.539, -2.177, -2.309], [-3.079, -5.442, -2.309], [-4.618, 2.177, -2.309], [-6.157, -1.088, -2.309], [-3.079, -4.354, -0.77], [-1.539, 1.088, -0.77], [-3.079, 0.0, -0.77], [-4.618, -3.265, -0.77], [-6.157, 0.0, -0.77], [-7.696, -3.265, -0.77], [0.0, 0.0, -0.77], [-1.539, -3.265, -0.77], [-6.157, -4.354, -0.77], [-4.618, 1.088, -0.77], [-1.539, -2.177, 0.77], [-3.079, -5.442, 0.77], [-4.618, -6.531, 0.77], [-3.079, -1.088, 0.77], [-4.618, 2.177, 0.77], [-6.157, -1.088, 0.77], [-7.696, -2.177, 0.77], [-6.157, 3.265, 0.77], [-4.618, -2.177, 0.77], [-6.157, -5.442, 0.77], [0.0, 0.0, 2.309], [-1.539, -3.265, 2.309], [-3.079, -4.354, 2.309], [-1.539, 1.088, 2.309], [-6.157, -4.354, 2.309], [-4.618, 1.088, 2.309], [-6.157, 0.0, 2.309], [-7.696, -3.265, 2.309], [-3.079, 0.0, 2.309], [-4.618, -3.265, 2.309], [-7.696, -2.177, 3.848], [-6.157, 3.265, 3.848], [-1.539, -2.177, 3.848], [-3.079, -5.442, 3.848], [-4.618, -2.177, 3.848], [-6.157, -5.442, 3.848], [-4.618, 2.177, 3.848], [-6.157, -1.088, 3.848], [-4.618, -6.531, 3.848], [-3.079, -1.088, 3.848], [-6.154, 0.012, 5.38], [-7.697, -3.275, 5.406], [0.0, -0.012, 5.41], [-1.539, -3.256, 5.391], [-3.08, 0.006, 5.396], [-4.614, -3.266, 5.372], [-6.16, -4.354, 5.384], [-4.618, 1.102, 5.426], [-3.076, -4.35, 5.363], [-1.541, 1.077, 5.373], [-3.084, -5.497, 6.854], [-6.148, -1.106, 6.886], [-4.604, -2.164, 6.908], [-4.639, -6.542, 6.903], [-6.169, -5.442, 6.926], [-1.553, -2.189, 6.954], [-3.075, -1.081, 6.949], [-7.681, -2.19, 6.96], [-6.155, 3.254, 7.001], [-4.614, 2.164, 7.028], [-3.127, -4.361, 8.304], [-4.584, -3.237, 8.376], [-4.641, -7.577, 8.414], [-6.155, -0.033, 8.414], [-6.098, -4.28, 8.418], [-1.582, -3.336, 8.461], [-3.067, -8.546, 8.475], [-3.041, -0.004, 8.531], [-7.65, -3.154, 8.581], [-4.636, 1.076, 8.606], [-6.717, 2.303, 9.961], [-5.076, -6.536, 10.265], [-7.8, -1.17, 10.282], [-3.958, -2.989, 10.418], [-7.5, -4.24, 10.638], [-4.773, 0.131, 10.78], [-2.387, -0.661, 11.399], [-3.197, -7.492, 12.199], [-1.372, -3.408, 12.204], [-6.228, -1.967, 12.27], [-4.761, 2.386, 12.368], [-4.939, -4.699, 12.371], [-3.822, -2.416, 13.572], [-2.49, 1.595, 13.596], [-0.829, -1.112, 13.631], [-2.5, -5.419, 13.659], [-7.056, -4.019, 13.861], [-5.562, 0.264, 13.931], [-6.256, -1.89, 15.454], [-4.736, -4.758, 15.374], [-3.246, -7.628, 15.366], [-4.722, 2.467, 15.434], [-3.218, -0.417, 15.47], [-1.674, -3.276, 15.395], [-7.062, -4.033, 17.034], [-5.508, -6.925, 16.924], [-0.888, -1.132, 16.93], [-5.504, 0.313, 17.116], [-3.969, -2.608, 16.936], [-2.416, -5.47, 16.977], [-6.288, -1.849, 18.612], [-4.759, -4.783, 18.564], [-3.224, -7.618, 18.536], [-4.717, 2.494, 18.585], [-3.185, -0.428, 18.577], [-1.632, -3.348, 18.664]]}, "structure_relaxed_in_r2scan": {"lattice_angstrom": [[-6.157, 4.354, 0.0], [-3.079, -8.707, 0.0], [2.678, -0.546, 34.016]], "species": ["Sc", "Sc", "Sc", "Sc", "Sc", "Sc", "Pd", "Pd", "Pd", "Pd", "Pd", "Pd", "Sc", "Sc", "Sc", "Sc", "Sc", "C", "Sc", "C", "C", "Si", "C", "Si", "Si", "C", "Si", "C", "Si", "Si", "Si", "C", "Si", "C", "C", "Si", "Si", "C", "C", "Si", "C", "Si", "C", "Si", "C", "Si", "C", "Si", "C", "Si", "C", "Si", "C", "Si", "C", "Si", "C", "Si", "C", "Si", "C", "Si", "C", "Si", "C", "Si", "C", "Si", "C", "Si", "C", "Si", "C", "Si", "C", "Si", "C", "Si", "C", "Si", "C", "Si", "C", "Si", "C", "Si", "C", "Si", "C", "Si", "C", "Si", "C", "Si", "C", "Si", "C", "Si", "C", "Si", "C", "Si", "C", "Si", "C", "Si", "C", "Si", "C", "Si", "C", "Si", "C", "Si", "C", "Si", "C", "Si", "C", "C", "C", "Si", "Si", "C", "Si", "C", "Si", "C", "Si", "Si", "C", "C", "Si", "Si", "C", "Si", "Si", "C", "C", "Sc", "Sc", "Sc", "Sc", "Sc", "Sc", "Pd", "Pd", "Pd", "Pd", "Pd", "Pd", "Sc", "Sc", "Sc", "Sc", "Sc", "Sc", "Pd", "Pd", "Pd", "Pd", "Pd", "Pd", "Sc", "Sc", "Sc", "Sc", "Sc", "Sc", "Pd", "Pd", "Pd", "Pd", "Pd", "Pd"], "cartesian_positions_angstrom": [[-3.57, -0.586, -13.859], [-6.662, -2.086, -13.866], [-5.13, 2.322, -13.802], [-3.626, -7.797, -13.765], [-5.116, -4.958, -13.733], [-1.973, -3.486, -13.662], [-5.773, 0.044, -12.437], [-4.284, -2.794, -12.359], [-2.702, -5.744, -12.341], [-1.393, -1.088, -12.336], [-2.906, 1.588, -12.28], [-7.53, -4.259, -12.312], [-6.376, -1.914, -10.619], [-5.961, 2.064, -10.578], [-3.451, -0.491, -10.444], [-5.59, -4.998, -10.414], [-3.165, -7.791, -10.29], [-4.506, -2.988, -10.196], [-2.567, -4.053, -10.162], [-6.115, 3.324, -8.61], [-6.171, -1.084, -8.541], [-4.593, -2.153, -8.486], [-3.099, -5.489, -8.491], [-1.542, -2.067, -8.482], [-4.538, 2.22, -8.418], [-3.093, -1.036, -8.409], [-7.71, -2.174, -8.382], [-6.121, -5.442, -8.388], [-4.642, -6.527, -8.342], [-6.159, -0.0, -6.993], [-6.14, 4.32, -6.974], [-1.539, -3.264, -6.968], [-3.082, -4.359, -6.958], [-4.612, -3.263, -6.952], [-4.623, 1.088, -6.915], [-3.087, 0.006, -6.908], [-6.144, -4.348, -6.918], [-7.693, -3.291, -6.89], [-1.527, 1.044, -6.878], [-4.616, -2.169, -5.395], [-6.15, -5.443, -5.378], [-4.619, 2.178, -5.382], [-6.159, -1.081, -5.412], [-1.542, -2.182, -5.399], [-3.076, -5.436, -5.399], [-4.611, -6.531, -5.372], [-3.079, -1.091, -5.376], [-7.694, -2.173, -5.38], [-6.156, 3.255, -5.405], [-3.079, 0.0, -3.848], [-4.618, -3.265, -3.848], [-6.157, -4.354, -3.848], [-4.618, 1.088, -3.848], [0.0, 0.0, -3.848], [-1.539, -3.265, -3.848], [-3.079, -4.354, -3.848], [-1.539, 1.088, -3.848], [-6.157, 0.0, -3.848], [-7.696, -3.265, -3.848], [-4.618, -6.531, -2.309], [-3.079, -1.088, -2.309], [-4.618, -2.177, -2.309], [-6.157, -5.442, -2.309], [-7.696, -2.177, -2.309], [-6.157, 3.265, -2.309], [-1.539, -2.177, -2.309], [-3.079, -5.442, -2.309], [-4.618, 2.177, -2.309], [-6.157, -1.088, -2.309], [-3.079, -4.354, -0.77], [-1.539, 1.088, -0.77], [-3.079, 0.0, -0.77], [-4.618, -3.265, -0.77], [-6.157, 0.0, -0.77], [-7.696, -3.265, -0.77], [0.0, 0.0, -0.77], [-1.539, -3.265, -0.77], [-6.157, -4.354, -0.77], [-4.618, 1.088, -0.77], [-1.539, -2.177, 0.77], [-3.079, -5.442, 0.77], [-4.618, -6.531, 0.77], [-3.079, -1.088, 0.77], [-4.618, 2.177, 0.77], [-6.157, -1.088, 0.77], [-7.696, -2.177, 0.77], [-6.157, 3.265, 0.77], [-4.618, -2.177, 0.77], [-6.157, -5.442, 0.77], [0.0, 0.0, 2.309], [-1.539, -3.265, 2.309], [-3.079, -4.354, 2.309], [-1.539, 1.088, 2.309], [-6.157, -4.354, 2.309], [-4.618, 1.088, 2.309], [-6.157, 0.0, 2.309], [-7.696, -3.265, 2.309], [-3.079, 0.0, 2.309], [-4.618, -3.265, 2.309], [-7.696, -2.177, 3.848], [-6.157, 3.265, 3.848], [-1.539, -2.177, 3.848], [-3.079, -5.442, 3.848], [-4.618, -2.177, 3.848], [-6.157, -5.442, 3.848], [-4.618, 2.177, 3.848], [-6.157, -1.088, 3.848], [-4.618, -6.531, 3.848], [-3.079, -1.088, 3.848], [-6.15, 0.012, 5.378], [-7.695, -3.273, 5.406], [0.001, -0.01, 5.405], [-1.536, -3.256, 5.395], [-3.072, 0.007, 5.399], [-4.612, -3.262, 5.375], [-6.159, -4.352, 5.384], [-4.613, 1.1, 5.424], [-3.074, -4.349, 5.362], [-1.538, 1.083, 5.374], [-3.075, -5.485, 6.856], [-6.142, -1.104, 6.882], [-4.594, -2.156, 6.907], [-4.631, -6.529, 6.9], [-6.161, -5.434, 6.925], [-1.546, -2.188, 6.959], [-3.063, -1.076, 6.959], [-7.677, -2.19, 6.961], [-6.151, 3.262, 6.988], [-4.608, 2.173, 7.015], [-3.135, -4.36, 8.315], [-4.578, -3.22, 8.381], [-4.622, -7.56, 8.414], [-6.138, -0.029, 8.404], [-6.078, -4.288, 8.441], [-1.565, -3.35, 8.473], [-3.066, -8.561, 8.49], [-3.019, 0.015, 8.536], [-7.645, -3.154, 8.595], [-4.632, 1.09, 8.61], [-6.791, 2.323, 9.992], [-5.034, -6.523, 10.254], [-7.781, -1.182, 10.221], [-4.006, -3.014, 10.429], [-7.529, -4.276, 10.608], [-4.76, 0.174, 10.734], [-2.443, -0.662, 11.368], [-3.199, -7.54, 12.228], [-1.432, -3.422, 12.214], [-6.241, -1.971, 12.289], [-4.804, 2.41, 12.398], [-4.929, -4.718, 12.401], [-3.848, -2.448, 13.592], [-2.499, 1.596, 13.583], [-0.894, -1.134, 13.643], [-2.498, -5.446, 13.645], [-7.085, -4.03, 13.834], [-5.553, 0.251, 13.861], [-6.274, -1.878, 15.438], [-4.735, -4.76, 15.369], [-3.275, -7.648, 15.368], [-4.759, 2.473, 15.434], [-3.213, -0.423, 15.461], [-1.658, -3.322, 15.423], [-7.073, -4.038, 17.013], [-5.526, -6.926, 16.924], [-0.9, -1.136, 16.931], [-5.508, 0.305, 17.054], [-3.98, -2.611, 16.922], [-2.434, -5.493, 16.959], [-6.289, -1.865, 18.566], [-4.75, -4.782, 18.552], [-3.24, -7.633, 18.546], [-4.759, 2.5, 18.558], [-3.199, -0.412, 18.552], [-1.633, -3.351, 18.632]]}}, {"contact_face": "(110)", "contact_strains_percent": [-6.5, -6.5], "area_angstrom2": 26.8, "formula": "C24Pd12Sc12Si24", "electron_barrier_eV": 1.33, "hole_barrier_eV": 0.89, "interface_energy_J_per_m2": 0.98, "k_mesh": [6, 6, 1], "largest_force_eV_per_angstrom": 0.085, "relaxation_settled": true, "thickest_mixed_layer_angstrom": 0.0, "contact_atoms": 24, "contact_atoms_over_3.6_angstrom_from_the_semiconductors": 16, "structure_from_the_learned_potential": {"lattice_angstrom": [[3.079, 4.354, 0.0], [-3.079, 4.354, 0.0], [1.532, 0.024, 34.148]], "species": ["Sc", "Sc", "Pd", "Pd", "Pd", "Pd", "Sc", "Sc", "Si", "Si", "C", "C", "C", "C", "Si", "Si", "Si", "C", "Si", "C", "Si", "C", "Si", "C", "Si", "C", "Si", "C", "Si", "C", "Si", "C", "Si", "C", "Si", "C", "Si", "C", "Si", "C", "Si", "C", "Si", "C", "Si", "C", "Si", "C", "Si", "Si", "C", "C", "C", "C", "Si", "Si", "Sc", "Sc", "Pd", "Pd", "Pd", "Pd", "Sc", "Sc", "Sc", "Sc", "Pd", "Pd", "Sc", "Sc", "Pd", "Pd"], "cartesian_positions_angstrom": [[0.008, 5.943, -13.388], [0.008, 1.59, -13.388], [1.547, 3.769, -13.001], [-1.532, 3.769, -13.001], [1.546, 5.935, -11.027], [-1.533, 5.935, -11.027], [0.008, 3.786, -10.479], [0.008, 8.139, -10.48], [-1.539, 2.206, -8.469], [1.54, 2.206, -8.47], [0.001, 3.25, -8.399], [0.001, 7.603, -8.399], [-1.54, 5.423, -6.945], [1.54, 5.422, -6.945], [0.0, 4.346, -6.938], [0.001, -0.009, -6.938], [-1.539, 6.532, -5.398], [0.0, 7.621, -5.379], [-1.539, 2.178, -5.398], [0.0, 3.267, -5.379], [-3.079, 4.354, -3.848], [-1.539, 5.442, -3.848], [0.0, 4.354, -3.848], [1.539, 5.442, -3.848], [-1.539, 6.531, -2.309], [0.0, 7.619, -2.309], [-1.539, 2.177, -2.309], [0.0, 3.265, -2.309], [-3.079, 4.354, -0.77], [-1.539, 5.442, -0.77], [0.0, 4.354, -0.77], [1.539, 5.442, -0.77], [-1.539, 6.531, 0.77], [0.0, 7.619, 0.77], [-1.539, 2.177, 0.77], [0.0, 3.265, 0.77], [-3.079, 4.354, 2.309], [-1.539, 5.442, 2.309], [0.0, 4.354, 2.309], [1.539, 5.442, 2.309], [-1.539, 6.531, 3.848], [0.0, 7.619, 3.848], [-1.539, 2.177, 3.848], [0.0, 3.265, 3.848], [-3.078, 4.355, 5.398], [-1.539, 5.444, 5.379], [-0.0, 4.354, 5.398], [1.539, 5.443, 5.378], [1.539, 2.168, 6.938], [-1.539, 2.168, 6.937], [0.0, 7.599, 6.944], [0.0, 3.246, 6.944], [1.54, 5.424, 8.399], [-1.538, 5.424, 8.399], [0.001, 4.38, 8.473], [0.001, 0.026, 8.473], [1.548, 5.979, 10.477], [-1.53, 5.979, 10.476], [0.005, 8.126, 11.03], [0.005, 3.773, 11.03], [0.01, 1.604, 13.001], [0.01, 5.957, 13.0], [-1.529, 3.78, 13.384], [1.549, 3.78, 13.384], [-1.536, 5.957, 15.666], [1.543, 5.957, 15.666], [0.002, 8.135, 16.069], [0.002, 3.782, 16.069], [-1.532, 3.781, 18.478], [1.547, 3.781, 18.478], [0.006, 5.958, 18.081], [0.006, 1.604, 18.081]]}, "structure_relaxed_in_r2scan": {"lattice_angstrom": [[3.079, 4.354, 0.0], [-3.079, 4.354, 0.0], [1.54, 0.029, 34.181]], "species": ["Sc", "Sc", "Pd", "Pd", "Pd", "Pd", "Sc", "Sc", "Si", "Si", "C", "C", "C", "C", "Si", "Si", "Si", "C", "Si", "C", "Si", "C", "Si", "C", "Si", "C", "Si", "C", "Si", "C", "Si", "C", "Si", "C", "Si", "C", "Si", "C", "Si", "C", "Si", "C", "Si", "C", "Si", "C", "Si", "C", "Si", "Si", "C", "C", "C", "C", "Si", "Si", "Sc", "Sc", "Pd", "Pd", "Pd", "Pd", "Sc", "Sc", "Sc", "Sc", "Pd", "Pd", "Sc", "Sc", "Pd", "Pd"], "cartesian_positions_angstrom": [[0.006, 5.93, -13.405], [0.006, 1.576, -13.405], [1.545, 3.756, -13.031], [-1.534, 3.756, -13.031], [1.544, 5.922, -11.033], [-1.535, 5.922, -11.033], [0.004, 3.77, -10.444], [0.004, 8.123, -10.444], [-1.538, 2.215, -8.454], [1.54, 2.215, -8.454], [0.001, 3.25, -8.388], [0.001, 7.604, -8.388], [-1.539, 5.425, -6.944], [1.54, 5.424, -6.945], [0.0, 4.353, -6.923], [0.001, -0.0, -6.924], [-1.539, 6.537, -5.391], [0.0, 7.622, -5.38], [-1.539, 2.183, -5.391], [0.0, 3.268, -5.38], [-3.079, 4.354, -3.848], [-1.539, 5.442, -3.848], [0.0, 4.354, -3.848], [1.539, 5.442, -3.848], [-1.539, 6.531, -2.309], [0.0, 7.619, -2.309], [-1.539, 2.177, -2.309], [0.0, 3.265, -2.309], [-3.079, 4.354, -0.77], [-1.539, 5.442, -0.77], [0.0, 4.354, -0.77], [1.539, 5.442, -0.77], [-1.539, 6.531, 0.77], [0.0, 7.619, 0.77], [-1.539, 2.177, 0.77], [0.0, 3.265, 0.77], [-3.079, 4.354, 2.309], [-1.539, 5.442, 2.309], [0.0, 4.354, 2.309], [1.539, 5.442, 2.309], [-1.539, 6.531, 3.848], [0.0, 7.619, 3.848], [-1.539, 2.177, 3.848], [0.0, 3.265, 3.848], [-3.079, 4.36, 5.39], [-1.539, 5.445, 5.379], [0.0, 4.36, 5.391], [1.539, 5.445, 5.38], [1.539, 2.177, 6.922], [-1.539, 2.177, 6.922], [-0.0, 7.602, 6.943], [0.0, 3.249, 6.944], [1.54, 5.428, 8.387], [-1.539, 5.428, 8.387], [0.0, 4.393, 8.453], [0.0, 0.039, 8.452], [1.543, 5.958, 10.44], [-1.536, 5.958, 10.44], [0.004, 8.11, 11.03], [0.003, 3.757, 11.03], [0.005, 1.593, 13.028], [0.005, 5.946, 13.028], [-1.534, 3.769, 13.4], [1.544, 3.769, 13.399], [-1.533, 5.948, 15.68], [1.545, 5.948, 15.68], [0.005, 8.127, 16.08], [0.005, 3.774, 16.08], [-1.535, 3.775, 18.492], [1.544, 3.775, 18.492], [0.005, 5.953, 18.09], [0.005, 1.599, 18.09]]}}], "notes_on_the_results": {"notes": ["the search could add or remove atoms at the chemical potentials given, as if from a reservoir, and the interface energy includes what that gained; had the two crystals been their only source, with pure elements left over, the same cells would give 1.66 J/m², or less if those elements reacted in turn"]}, "run_times": ["structure search with the learned potential PET-MAD, 3 runs (72 to 175 atoms): 475 to 1,010 s each on 16 vCPUs (AMD EPYC).", "r²SCAN relaxation in our DFT code, 2 runs (72 to 175 atoms): 188 to 333 s each on 16 vCPUs (Intel Xeon).", "r²SCAN single point in our DFT code (175 atoms): 781 s on 16 vCPUs (Intel Xeon).", "r²SCAN single point in our DFT code (72 atoms): 265 s on 16 vCPUs (Intel Xeon)."]}